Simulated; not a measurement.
{"formula": "Na5TlS4", "space_group": "P2_1/m", "property": "refractive index and optical absorption", "method": {"name": "r²SCAN by independent particles, moved to HSE06's gap, without excitons, local fields, phonons or spin–orbit coupling", "program": "dft", "known_error": "In our tests on 54 crystals with direct gaps over 1.2 eV, it missed the refractive index measured below the gap by 3% on average, while Abbe numbers were about a quarter too high, and absorption near the edge was often only half the measured."}, "notes": ["If p, d or f levels of Tl form a band edge, spin–orbit coupling mixes them, which can shrink the spread between polarisations.", "The onsets share the error of HSE06's gap. In our tests on 150 semiconductors to which it gave 1 to 4 eV, HSE06 missed the measured gap by 0.3 eV on average, and was up to about 1 eV too narrow in ionic ones.", "The remaining notes are on the crystal's structure and ground state.", "The gap in r²SCAN is typically 20 to 30% too narrow, by our tests."], "structure": {"cell": {"a": 6.789, "b": 8.854, "c": 7.83, "beta": 90.79}, "sites": [["Na", "2a", 0, 0, 0], ["Na", "2e", 0.0166, 0.25, 0.4751], ["Na", "2e", 0.3323, 0.25, 0.8368], ["Na", "4f", 0.3444, 0.5155, 0.3344], ["Tl", "2e", 0.6372, 0.25, 0.1726], ["S", "2e", 0.2593, 0.25, 0.1757], ["S", "2e", 0.7642, 0.25, 0.8684], ["S", "4f", 0.2319, 0.5149, 0.6702]], "relaxed_in": "r²SCAN", "starting_structure": "a guess, made by putting other elements into another crystal's structure, and relaxing or resizing it with learned potentials"}, "values": {"refractive_index_at_long_wavelengths": 2.09, "electronic_permittivity": 4.39, "refractive_index_at_589_nm": 2.28, "refractive_index_at_589_nm_by_polarisation": {"along b": 2.24, "along c": 2.26, "along a": 2.35}, "birefringence_at_long_wavelengths": 0.049, "birefringence_at_589_nm": 0.112, "abbe_number": null, "onset_of_direct_absorption_at_1_per_μm_eV": 2.39, "onset_above_band_gap_eV": 0.05, "onset_of_direct_absorption_at_10_per_μm_eV": 2.96, "direct_absorption_at_589_nm_per_μm": 0, "efficiency_of_an_ideal_solar_cell_0.5_μm_thick_by_direct_absorption_percent": 14.0}, "ground_state": {"method": "r²SCAN", "program": "dft", "energy_above_hull_meV_per_atom": 0, "magnetic_order": "none"}, "notes_on_the_results": {"notes": ["Every transition is moved up by 0.53 eV, which makes the least direct gap 2.34 eV, as in HSE06. That is also its band gap.", "The transition across r²SCAN's least direct gap, at Γ, is allowed: its Kane energy 2|p|²/m is 1.65 eV, as a mean over polarisations.", "Some polarisation reaches 1 per μm at 2.35 eV, and at 2.63 eV all of them do, a spread of 0.28 eV. The first polarisation lies along a and the last along c, 89° apart.", "Up to 9 eV, the mean ε₂, smoothed by 0.1 eV, has peaks of 4.5 at 3.6 eV, 3.8 at 5.4 eV, 6.1 at 7.0 eV and 5.3 at 8.1 eV.", "The mean index rises by 0.2390 from 656 to 486 nm, for an Abbe number of 5.4, which doesn't count, since the crystal absorbs at or near those wavelengths.", "Sunlight (AM1.5G) offers 8.3 mA/cm² above the band gap of 2.34 eV, of which a film 500 nm thick on a mirror, with no reflection at its front, absorbs 7.5. With only the radiative loss of a perfect absorber with that gap, a film's efficiency would be 14.0%."]}, "run_times": {"this_property": ["HSE06 single point with band energies (20 atoms, 24 k-points, bands at 4 k-points): 27 s on 16 vCPUs (Intel Xeon).", "r²SCAN single point with independent-particle optics (20 atoms, 32 k-points, 169 bands, k·p interpolation between the k-points): 2.3 min on 4 vCPUs (Intel Xeon).", "r²SCAN single point with independent-particle optics (20 atoms, 32 k-points, 1 k-point for the optics, 34 empty bands): 33 s on 4 vCPUs (Intel Xeon).", "Together these used 19 vCPU-minutes."]}}